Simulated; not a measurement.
{"formula": "CsRbGeSe3", "space_group": "C2/m", "property": "relaxed structure and formation energy", "method": {"name": "r²SCAN+rVV10", "program": "dft"}, "notes": ["A learned potential took the relaxation's first steps, and DFT finished it. No distortion of lower symmetry was looked for, except any that an order of spins or orbitals brings, so the crystal may be unstable against one.", "The hull is built from a list of measured and predicted phases of these elements, in the same method. Most of those were relaxed by a learned potential and then loosely by DFT, which in a few left the potential's cell as it was.", "A label such as Se1 counts that element's sites, in the structure's order.", "The formation energy is relative to bcc Cs, bcc Rb, diamond Ge and trigonal Se.", "The gap in r²SCAN+rVV10 is typically 20 to 30% too narrow, by our tests."], "structure": {"cell": {"a": 14.046, "b": 7.239, "c": 10.212, "beta": 125.55}, "sites": [["Cs", "4i", 0.1992, 0, 0.8226], ["Rb", "4i", 0.4156, 0, 0.6376], ["Ge", "4i", 0.1212, 0, 0.1883], ["Se", "4g", 0, 0.2467, 0], ["Se", "4i", 0.1143, 0, 0.4073], ["Se", "4i", 0.3037, 0, 0.2397]], "relaxed_in": "r²SCAN+rVV10", "before_relaxation": {"source": "a calculated one, made by putting other elements into a structure from the Materials Project or the Crystallography Open Database and relaxing it with the learned potential PET-OMat", "space_group": "C2/m", "cell": {"a": 14.598, "b": 7.439, "c": 10.548, "beta": 125.77}, "sites": [["Cs", "4i", 0.1916, 0, 0.8183], ["Rb", "4i", 0.4118, 0, 0.6267], ["Ge", "4i", 0.1194, 0, 0.1827], ["Se", "4g", 0, 0.2442, 0], ["Se", "4i", 0.1159, 0, 0.4005], ["Se", "4i", 0.2972, 0, 0.2308]]}}, "values": {"formation_energy_eV_per_atom": -1.05, "energy_above_hull_meV_per_atom": 0, "cohesive_energy_eV_per_atom": 3.35, "band_gap_eV": 1.89, "gap_is_direct": false, "least_direct_gap_eV": 1.99, "density_g_per_cm3": 4.15, "volume_Å3_per_atom": 35.2, "magnetic_order": "none", "dimensions_of_bonding": 3, "is_polar": false, "nearest_neighbours_Å": {"Ge–Se": 2.29, "Rb–Se": 3.37, "Cs–Se": 3.59}, "neighbours": {"Cs": "7 Se at 3.59 to 3.95 Å [2 more Se at 4.49 Å]", "Rb": "7 Se at 3.37 to 3.66 Å", "Ge": "4 Se (1 at 2.29, 1 at 2.30 and 2 at 2.45 Å) [GeSe₄ tetrahedron, angles 94 to 117°]", "Se1": "2 Ge at 2.45 Å (86° apart), 2 Rb at 3.66 Å and 2 Cs at 3.95 Å", "Se2": "1 Ge at 2.29 Å, 3 Rb (1 at 3.45 and 2 at 3.64 Å) and 2 Cs at 3.59 and 3.68 Å", "Se3": "1 Ge at 2.30 Å, 2 Rb at 3.37 and 3.40 Å and 3 Cs (1 at 3.61 and 2 at 3.67 Å)"}, "shortest_distances_of_other_pairs_Å": {"Ge–Ge": 3.34}, "lowest_mixture_of_other_formulas": [{"formula": "Cs2GeSe3", "space_group": "C2/m", "share_of_atoms": 0.5, "formation_energy_eV_per_atom": -1.071, "structure_is_from": "the Materials Project"}, {"formula": "Rb2GeSe3", "space_group": "C2/m", "share_of_atoms": 0.5, "formation_energy_eV_per_atom": -1.026, "structure_is_from": "the Materials Project"}], "energy_above_that_mixture_meV_per_atom": -2}, "notes_on_the_results": {"notes": ["Through its 4 Se, Ge shares an edge with 1 Ge. That count leaves out Cs and Rb.", "No other structure of this formula was found to lie lower.", "No moments survive from a start with parallel spins.", "The band gap is indirect, from Γ to the zone-boundary point k = (1, 0, −0.5). The least direct gap lies at the zone-boundary point k = (1, 0, −0.5). Here k is in the reciprocal axes of the conventional cell."], "on_the_method": {"known_error": "On compounds with a large volume per atom in our tests, it missed measured formation enthalpies by 0.06 eV per atom and volumes by 1.7% on average. Its competing phases and elements may have used any of our builds. Put on one zero, their energies agreed within 0.13 meV per atom in nine of ten, but about one magnetic run in fifty ended in another state."}}, "run_times": {"relaxation_and_ground_state": ["The learned potential PET-MAD, first guess at the structure, which DFT may not use (12 atoms): 11 s on 4 vCPUs (Intel Xeon).", "r²SCAN+rVV10 single point (12 atoms, 24 k-points, spin-polarised): 19 s on 4 vCPUs (Intel Xeon).", "r²SCAN+rVV10 relaxation, 2 runs (12 atoms): 10 s (100 k-points, 2 steps) and 12 s (24 k-points, 7 steps) on 16 vCPUs.", "r²SCAN+rVV10 single point with band energies, 2 runs (12 atoms, 30 k-points): 9 s (bands at 32 k-points) and 12 s (bands at 73 k-points) on 16 vCPUs (AMD EPYC).", "Together these used 13 vCPU-minutes."]}}